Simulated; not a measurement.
{"series": "recombinative desorption, as the site changes (reaction: Cl* + H* → HCl(g); crystal: Si; face: (001)-2×1; cover of the other sites: H; a guest atom: with one Sb atom just under the site)", "what_changes": "the site", "about": "These values are gathered from the members' own records, and the series may have further members that aren't given here. A pair of members is compared in the methods that have both. The methods disagree on it if two put it in opposite orders, each by more than any stated margin, and it's otherwise too close to tell if one is within that margin. Signs are counted likewise. A percentage is null where the mean size is within the margin. Agreement between methods doesn't show that they're right.", "quantities": [{"quantity": "the barrier from the lowest earlier minimum on the surface to the saddle, in eV", "methods_and_checks": ["Plane-wave PAW DFT on slabs in the DFT code, with no zero-point terms. A learned potential proposed the structures, r²SCAN+rVV10 converged them, and any other method is a single point on those. This sort of step missed our check against measurements. Against 6 measured barriers to the desorption of H₂ from Si, Ge and diamond, and of HCl and HBr from Ge, with zero-point terms added and the lowest of our mechanisms for each, r²SCAN+rVV10 was off by 0.33 eV on average (15% of their mean size), and too high in 4. On the same structures the error was 0.34 eV (15%) in HSE06-D3(BJ), 0.43 eV (19%) in rev-vdW-DF2, 0.49 eV (21%) in RPBE. Of 8 differences over 0.3 eV between those cases, r²SCAN+rVV10 had the right sign in 8, and was off by 0.63 eV (39%) on average. Most of the references rest on desorption peaks with an assumed prefactor, and are uncertain by about 15%. The largest misses, on diamond, are each for one mechanism. RPBE has no dispersion term, so can put a state that dispersion binds, as it does a large adsorbed molecule, far too high. The methods' agreement is therefore also counted without it."], "members": [{"member": "at neighbouring atoms of two dimers in one row (Si–Cl and Si–H)", "note": "Its own record lists a doubt.", "r²SCAN+rVV10": 1.97, "HSE06-D3(BJ)": 1.88, "rev-vdW-DF2": 1.83, "RPBE": 1.88}, {"member": "at the two atoms of one dimer (Si–Cl and Si–H)", "r²SCAN+rVV10": 2.02, "HSE06-D3(BJ)": 2.0, "rev-vdW-DF2": 1.92, "RPBE": 1.93}], "agreement": {"margin": 0.03, "all methods but RPBE": {"on_each_member's_sign": {"agree": 2, "disagree": 0}, "on_each_pair's_order": {"agree": 1, "disagree": 0}}, "all methods": {"on_each_member's_sign": {"agree": 2, "disagree": 0}, "on_each_pair's_order": {"agree": 1, "disagree": 0}}, "HSE06-D3(BJ) against r²SCAN+rVV10": {"on_each_member's_sign": {"agree": 2, "disagree": 0}, "on_each_pair's_order": {"agree": 1, "disagree": 0}, "mean_difference": -0.055, "mean_absolute_difference_as_percent_of_the_mean_size": 2.8, "mean_absolute_difference_in_changes_between_members_as_percent_of_their_mean_size": 140.0}, "rev-vdW-DF2 against r²SCAN+rVV10": {"on_each_member's_sign": {"agree": 2, "disagree": 0}, "on_each_pair's_order": {"agree": 1, "disagree": 0}, "mean_difference": -0.12, "mean_absolute_difference_as_percent_of_the_mean_size": 6.0, "mean_absolute_difference_in_changes_between_members_as_percent_of_their_mean_size": 80.0}, "RPBE against r²SCAN+rVV10": {"on_each_member's_sign": {"agree": 2, "disagree": 0}, "on_each_pair's_order": {"agree": 1, "disagree": 0}, "mean_difference": -0.09, "mean_absolute_difference_as_percent_of_the_mean_size": 4.5, "mean_absolute_difference_in_changes_between_members_as_percent_of_their_mean_size": 0.0}}}, {"quantity": "the largest rise on the whole way from the reactants to the products, any desorption included, in eV", "methods_and_checks": ["Plane-wave PAW DFT on slabs in the DFT code, with no zero-point terms. A learned potential proposed the structures, r²SCAN+rVV10 converged them, and any other method is a single point on those. This sort of step missed our check against measurements. Against 6 measured barriers to the desorption of H₂ from Si, Ge and diamond, and of HCl and HBr from Ge, with zero-point terms added and the lowest of our mechanisms for each, r²SCAN+rVV10 was off by 0.33 eV on average (15% of their mean size), and too high in 4. On the same structures the error was 0.34 eV (15%) in HSE06-D3(BJ), 0.43 eV (19%) in rev-vdW-DF2, 0.49 eV (21%) in RPBE. Of 8 differences over 0.3 eV between those cases, r²SCAN+rVV10 had the right sign in 8, and was off by 0.63 eV (39%) on average. Most of the references rest on desorption peaks with an assumed prefactor, and are uncertain by about 15%. The largest misses, on diamond, are each for one mechanism. RPBE has no dispersion term, so can put a state that dispersion binds, as it does a large adsorbed molecule, far too high. The methods' agreement is therefore also counted without it."], "members": [{"member": "at neighbouring atoms of two dimers in one row (Si–Cl and Si–H)", "note": "Its own record lists a doubt.", "r²SCAN+rVV10": 2.09, "HSE06-D3(BJ)": 1.94, "rev-vdW-DF2": 1.96, "RPBE": 1.88}, {"member": "at the two atoms of one dimer (Si–Cl and Si–H)", "r²SCAN+rVV10": 2.07, "HSE06-D3(BJ)": 2.0, "rev-vdW-DF2": 1.94, "RPBE": 1.93}], "agreement": {"margin": 0.03, "all methods but RPBE": {"on_each_member's_sign": {"agree": 2, "disagree": 0}, "on_each_pair's_order": {"agree": 0, "disagree": 0, "too_close_to_tell": 1}}, "all methods": {"on_each_member's_sign": {"agree": 2, "disagree": 0}, "on_each_pair's_order": {"agree": 0, "disagree": 0, "too_close_to_tell": 1}}, "HSE06-D3(BJ) against r²SCAN+rVV10": {"on_each_member's_sign": {"agree": 2, "disagree": 0}, "on_each_pair's_order": {"agree": 0, "disagree": 0, "too_close_to_tell": 1}, "mean_difference": -0.11, "mean_absolute_difference_as_percent_of_the_mean_size": 5.3, "mean_absolute_difference_in_changes_between_members_as_percent_of_their_mean_size": null}, "rev-vdW-DF2 against r²SCAN+rVV10": {"on_each_member's_sign": {"agree": 2, "disagree": 0}, "on_each_pair's_order": {"agree": 0, "disagree": 0, "too_close_to_tell": 1}, "mean_difference": -0.13, "mean_absolute_difference_as_percent_of_the_mean_size": 6.2, "mean_absolute_difference_in_changes_between_members_as_percent_of_their_mean_size": null}, "RPBE against r²SCAN+rVV10": {"on_each_member's_sign": {"agree": 2, "disagree": 0}, "on_each_pair's_order": {"agree": 0, "disagree": 0, "too_close_to_tell": 1}, "mean_difference": -0.175, "mean_absolute_difference_as_percent_of_the_mean_size": 8.4, "mean_absolute_difference_in_changes_between_members_as_percent_of_their_mean_size": null}}}, {"quantity": "the reaction energy, in eV", "methods_and_checks": ["Plane-wave PAW DFT on slabs in the DFT code, with no zero-point terms. A learned potential proposed the structures, r²SCAN+rVV10 converged them, and any other method is a single point on those. This sort of step missed our check against measurements. Against 6 measured barriers to the desorption of H₂ from Si, Ge and diamond, and of HCl and HBr from Ge, with zero-point terms added and the lowest of our mechanisms for each, r²SCAN+rVV10 was off by 0.33 eV on average (15% of their mean size), and too high in 4. On the same structures the error was 0.34 eV (15%) in HSE06-D3(BJ), 0.43 eV (19%) in rev-vdW-DF2, 0.49 eV (21%) in RPBE. Of 8 differences over 0.3 eV between those cases, r²SCAN+rVV10 had the right sign in 8, and was off by 0.63 eV (39%) on average. Most of the references rest on desorption peaks with an assumed prefactor, and are uncertain by about 15%. The largest misses, on diamond, are each for one mechanism. RPBE has no dispersion term, so can put a state that dispersion binds, as it does a large adsorbed molecule, far too high. The methods' agreement is therefore also counted without it."], "members": [{"member": "at neighbouring atoms of two dimers in one row (Si–Cl and Si–H)", "note": "Its own record lists a doubt.", "r²SCAN+rVV10": 2.09, "HSE06-D3(BJ)": 1.94, "rev-vdW-DF2": 1.96, "RPBE": 1.6}, {"member": "at the two atoms of one dimer (Si–Cl and Si–H)", "r²SCAN+rVV10": 2.07, "HSE06-D3(BJ)": 1.92, "rev-vdW-DF2": 1.94, "RPBE": 1.58}], "agreement": {"margin": 0.03, "all methods but RPBE": {"on_each_member's_sign": {"agree": 2, "disagree": 0}, "on_each_pair's_order": {"agree": 0, "disagree": 0, "too_close_to_tell": 1}}, "all methods": {"on_each_member's_sign": {"agree": 2, "disagree": 0}, "on_each_pair's_order": {"agree": 0, "disagree": 0, "too_close_to_tell": 1}}, "HSE06-D3(BJ) against r²SCAN+rVV10": {"on_each_member's_sign": {"agree": 2, "disagree": 0}, "on_each_pair's_order": {"agree": 0, "disagree": 0, "too_close_to_tell": 1}, "mean_difference": -0.15, "mean_absolute_difference_as_percent_of_the_mean_size": 7.2, "mean_absolute_difference_in_changes_between_members_as_percent_of_their_mean_size": null}, "rev-vdW-DF2 against r²SCAN+rVV10": {"on_each_member's_sign": {"agree": 2, "disagree": 0}, "on_each_pair's_order": {"agree": 0, "disagree": 0, "too_close_to_tell": 1}, "mean_difference": -0.13, "mean_absolute_difference_as_percent_of_the_mean_size": 6.2, "mean_absolute_difference_in_changes_between_members_as_percent_of_their_mean_size": null}, "RPBE against r²SCAN+rVV10": {"on_each_member's_sign": {"agree": 2, "disagree": 0}, "on_each_pair's_order": {"agree": 0, "disagree": 0, "too_close_to_tell": 1}, "mean_difference": -0.49, "mean_absolute_difference_as_percent_of_the_mean_size": 23.6, "mean_absolute_difference_in_changes_between_members_as_percent_of_their_mean_size": null}}}]}